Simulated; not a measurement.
{"material": "amorphous SiO₂/largely crystalline HfO₂ with an oxide layer of 75% V and 25% Ca", "family": "dipole layers between amorphous silica and largely crystalline hafnia", "design": {"dopant": "Ca", "codopant": "V", "share": 75}, "added_cations_1e14_per_cm2": {"Ca": 1.81, "V": 5.44}, "method": "Learned potentials made this structure. NEP89 quenched the two films, and PET-MAD relaxed them, and then, with every mass set to 25 u, melted the middle of the stack at 5000 K, held it at 3200 K for 4.5 ps, cooled it to 1400 K in 9 ps and then to 100 K, and relaxed it. r²SCAN at 500 eV (PAW, Γ point, dipole correction) then relaxed it for up to 12 steps, towards 0.12 eV/Å. Atoms tagged 0 stayed where the potentials put them, and those tagged 2 moved as one body. The undoped stacks' and crystalline oxides' values were calculated beforehand in the DFT code, with the same PAW files. A threshold shift is the vacuum step of a blank, which is the same stack with a layer of HfO₂, less this stack's.", "check_against_measurements": "This method missed its check: for six elements, differences between mean shifts were 0.32 V off, where 0.25 was allowed and predicting no change gives 0.44. That supports a large change's direction, and not its size. The other quantities are unchecked. No measured shift was compared for Ca. No measured shift was compared for V.", "limits": "There is no silicon channel, gate metal or fixed charge, and the layer was put at the interface by hand. The potentials have no explicit long-range electrostatics. PET-MAD's energies favour large dipoles more than r²SCAN's do, so it probably exaggerates differences between layers. The slab's free faces can set its gap. The melt's height is fixed by an assumed volume for each oxide, which the added thickness mostly repeats.", "note": "This is one small glass. Its step scatters from glass to glass by 0.6 to 1.2 V, depending on the layer, so only the mean of many is a prediction. A state's shares are as the DFT code divides it among the atoms, and another division would give other shares.", "zero_of_the_shifts": "The blank only adds HfO₂ to HfO₂, which should shift nothing, yet its vacuum step lies 0.26 ± 0.05 V from that of the stack with no layer, for an unknown cause. So the zero of these shifts is unsure by about that much, and those from the blank were mostly more negative than the measured ones.", "threshold_shift_of_all_cells_V": {"mean": -0.392, "standard_error": 0.072, "cells": 125, "mean_from_the_stack_with_no_layer": -0.116}, "r2SCAN": {"vacuum_step_hafnia_less_silica_eV": -1.8, "slab_gap_eV": 1.513, "highest_filled_state_shares": {"O": 0.93, "Si": 0.04, "Hf": 0.0, "Ca": 0.02, "V": 0.01}, "lowest_empty_state_shares": {"O": 0.23, "Si": 0.0, "Hf": 0.03, "Ca": 0.0, "V": 0.74}, "threshold_shift_V": 0.386, "largest_force_left_eV_per_angstrom": 0.091, "dopants": {"Ca": {"effective_coordination_number": 3.52, "oxygen_bond_angstrom": 2.298, "share_of_its_oxygens_on_Si": 0.25, "share_of_its_oxygens_on_Hf": 0.38}, "V": {"effective_coordination_number": 4.24, "oxygen_bond_angstrom": 1.747, "share_of_its_oxygens_on_Si": 0.25, "share_of_its_oxygens_on_Hf": 0.5}}, "Si_O_Si_bridges": 43, "oxygens_on_one_Si": 10, "O_O_bonds": 0}, "structure_from_the_learned_potentials": {"cell_angstrom": [10.5, 10.5, 30.0], "elements": "O O O O O Si Si O Si Si Si O Si Si O O O Si O Si Si O O Si Si Si O O O O O Si O O O O O O O O Si O O O Si O O O O O O O O Si O O O Si Si O Si Si Si O Si O Si O O O O O Hf O O O Hf O Hf O O O O O O O Hf O O O Hf Hf O O O O Hf O O O O O O Hf Hf O Hf O Hf O O Hf O O Hf Hf O O Hf O Hf O Hf O Hf O Hf O O Hf O Hf O O Hf O O O O O O O Hf Hf O Ca O O O V O O Ca V O O O V V O O O O O O V V O O", "tags": "1010110000001111001011010011000100110011101000010101110010110100101101102112222212121122122122212121111111122221112221122112111222121212212112111111111111111111111111111", "positions_angstrom": [[9.578, 7.468, 10.6], [6.463, 9.793, 5.45], [8.315, 5.887, 12.369], [7.145, 3.904, 5.831], [5.744, 6.016, 12.698], [9.354, 0.801, 9.222], [5.062, 9.721, 6.288], [4.737, 3.018, 6.374], [2.286, 0.317, 6.368], [1.471, 7.931, 7.637], [6.609, 5.971, 8.723], [3.157, 4.156, 8.104], [2.025, 5.352, 12.198], [9.593, 6.035, 11.369], [1.237, 8.167, 9.261], [2.106, 4.209, 13.272], [5.326, 6.929, 8.349], [5.747, 4.28, 6.566], [3.063, 6.631, 12.55], [3.699, 2.698, 7.564], [0.205, 8.643, 10.441], [4.496, 2.757, 11.362], [3.79, 0.089, 5.732], [5.774, 2.456, 12.302], [8.681, 3.822, 6.399], [6.807, 9.943, 8.717], [9.969, 10.03, 10.013], [4.968, 8.865, 12.254], [4.597, 8.189, 6.178], [6.177, 4.528, 8.117], [0.676, 4.201, 8.743], [3.799, 1.839, 10.229], [8.748, 3.639, 8.019], [8.982, 10.395, 5.511], [0.493, 5.923, 12.131], [6.711, 5.835, 10.309], [1.889, 9.407, 7.079], [8.011, 6.479, 8.003], [9.747, 2.204, 9.942], [7.724, 0.73, 9.151], [2.143, 4.013, 9.406], [4.516, 2.015, 8.783], [6.834, 3.658, 11.946], [9.978, 0.842, 7.727], [9.97, 1.032, 6.111], [5.452, 10.163, 7.827], [8.366, 7.775, 5.688], [2.316, 2.478, 10.01], [2.732, 6.909, 7.384], [4.883, 2.238, 17.3], [0.962, 0.732, 5.504], [0.901, 8.854, 11.906], [1.17, 7.721, 14.473], [9.346, 9.467, 15.556], [9.45, 2.54, 5.752], [2.49, 1.681, 7.241], [6.167, 0.875, 11.981], [7.912, 9.303, 6.029], [5.359, 10.113, 11.283], [6.275, 9.382, 10.14], [9.066, 6.73, 6.743], [6.913, 5.281, 11.819], [4.341, 6.862, 7.039], [4.889, 5.607, 6.134], [0.996, 9.023, 13.527], [9.337, 5.275, 6.061], [9.736, 3.687, 9.283], [3.986, 0.279, 10.675], [0.046, 7.358, 7.073], [2.419, 5.03, 10.621], [9.312, 4.788, 10.366], [7.828, 9.237, 7.663], [9.55, 9.407, 23.01], [4.159, 3.822, 15.656], [5.435, 2.586, 13.866], [0.163, 0.657, 22.73], [6.882, 7.656, 24.101], [5.73, 2.407, 24.54], [4.291, 2.405, 23.021], [2.922, 9.398, 24.483], [10.011, 2.612, 17.024], [0.478, 5.907, 24.546], [9.551, 2.72, 14.495], [5.731, 5.91, 24.54], [9.241, 0.602, 18.869], [4.002, 2.518, 20.679], [6.883, 4.158, 24.106], [2.921, 5.902, 24.494], [9.299, 2.35, 20.83], [0.164, 4.155, 22.734], [9.548, 2.407, 23.013], [2.613, 7.695, 20.35], [2.885, 0.655, 22.535], [5.411, 4.155, 22.724], [2.922, 2.397, 24.499], [4.041, 9.339, 20.958], [9.549, 5.907, 23.009], [0.186, 6.057, 16.993], [0.479, 2.404, 24.55], [4.018, 5.869, 20.82], [2.795, 6.052, 16.241], [9.125, 4.2, 18.961], [4.136, 0.344, 19.138], [1.334, 7.556, 16.462], [5.333, 6.061, 19.233], [2.801, 9.26, 16.38], [0.048, 9.442, 18.987], [5.412, 7.653, 22.715], [4.294, 5.903, 23.02], [2.888, 7.643, 22.534], [8.17, 2.411, 24.478], [8.024, 7.652, 20.409], [6.789, 6.017, 20.591], [1.479, 5.965, 20.447], [1.631, 7.652, 24.119], [1.629, 4.152, 24.126], [8.139, 4.157, 22.521], [10.439, 9.145, 16.782], [2.549, 4.193, 20.328], [8.138, 0.661, 22.521], [6.879, 0.658, 24.104], [9.256, 5.934, 20.867], [2.554, 0.648, 20.387], [8.17, 9.408, 24.471], [10.464, 5.811, 18.966], [9.357, 7.656, 18.933], [5.372, 2.128, 19.24], [2.886, 4.145, 22.542], [0.48, 9.405, 24.547], [4.295, 9.403, 23.012], [1.462, 9.392, 20.578], [1.631, 0.653, 24.122], [6.516, 8.001, 18.846], [0.166, 7.658, 22.725], [7.795, 4.157, 20.42], [5.731, 9.407, 24.533], [8.171, 5.911, 24.473], [9.252, 9.404, 20.82], [8.141, 7.655, 22.518], [6.474, 0.3, 18.962], [1.446, 7.817, 18.59], [5.409, 0.657, 22.719], [7.984, 0.597, 20.417], [10.499, 2.384, 19.123], [4.82, 0.552, 15.362], [6.198, 8.126, 16.331], [8.748, 0.469, 15.876], [1.498, 2.42, 20.651], [4.688, 7.589, 14.6], [8.858, 2.176, 15.858], [6.829, 2.27, 20.637], [6.143, 4.105, 19.123], [1.264, 3.456, 15.095], [5.361, 2.26, 15.654], [1.244, 0.702, 18.809], [10.153, 9.722, 14.142], [8.129, 8.468, 15.553], [4.014, 5.079, 16.804], [5.38, 9.385, 19.638], [4.178, 7.886, 19.054], [5.429, 6.026, 17.074], [7.035, 2.577, 15.964], [1.176, 4.062, 18.812], [3.694, 4.708, 18.51], [6.588, 9.358, 20.902], [4.596, 7.298, 13.007], [3.046, 0.042, 15.327], [2.192, 1.379, 15.74], [2.333, 9.982, 13.795]]}, "structure_after_r2SCAN": {"cell_angstrom": [10.5, 10.5, 30.0], "elements": "O O O O O Si Si O Si Si Si O Si Si O O O Si O Si Si O O Si Si Si O O O O O Si O O O O O O O O Si O O O Si O O O O O O O O Si O O O Si Si O Si Si Si O Si O Si O O O O O Hf O O O Hf O Hf O O O O O O O Hf O O O Hf Hf O O O O Hf O O O O O O Hf Hf O Hf O Hf O O Hf O O Hf Hf O O Hf O Hf O Hf O Hf O Hf O O Hf O Hf O O Hf O O O O O O O Hf Hf O Ca O O O V O O Ca V O O O V V O O O O O O V V O O", "tags": "1010110000001111001011010011000100110011101000010101110010110100101101102112222212121122122122212121111111122221112221122112111222121212212112111111111111111111111111111", "positions_angstrom": [[9.565, 7.5, 10.577], [6.463, 9.793, 5.45], [8.348, 5.934, 12.369], [7.145, 3.904, 5.831], [5.774, 6.064, 12.688], [9.328, 0.826, 9.207], [5.062, 9.721, 6.288], [4.737, 3.018, 6.374], [2.286, 0.317, 6.368], [1.471, 7.931, 7.637], [6.609, 5.971, 8.723], [3.157, 4.156, 8.104], [2.048, 5.419, 12.158], [9.607, 6.07, 11.343], [1.233, 8.177, 9.241], [2.128, 4.323, 13.275], [5.326, 6.929, 8.349], [5.747, 4.28, 6.566], [3.095, 6.712, 12.454], [3.699, 2.698, 7.564], [0.184, 8.671, 10.382], [4.534, 2.814, 11.312], [3.79, 0.089, 5.732], [5.835, 2.5, 12.207], [8.681, 3.822, 6.399], [6.807, 9.943, 8.717], [9.924, 10.044, 9.983], [5.029, 8.927, 12.272], [4.597, 8.189, 6.178], [6.177, 4.528, 8.117], [0.676, 4.201, 8.743], [3.806, 1.861, 10.228], [8.748, 3.639, 8.019], [8.982, 10.395, 5.511], [0.519, 5.987, 12.084], [6.734, 5.874, 10.305], [1.889, 9.407, 7.079], [8.011, 6.479, 8.003], [9.733, 2.218, 9.943], [7.698, 0.758, 9.125], [2.143, 4.018, 9.398], [4.516, 2.015, 8.783], [6.889, 3.71, 11.903], [9.978, 0.842, 7.727], [9.97, 1.032, 6.111], [5.452, 10.163, 7.827], [8.366, 7.775, 5.688], [2.319, 2.492, 10.022], [2.732, 6.909, 7.384], [4.768, 2.312, 17.145], [0.962, 0.732, 5.504], [0.961, 8.913, 11.784], [1.217, 7.799, 14.301], [9.339, 9.515, 15.357], [9.45, 2.54, 5.752], [2.49, 1.681, 7.241], [6.235, 0.925, 11.894], [7.912, 9.303, 6.029], [5.396, 10.152, 11.264], [6.288, 9.378, 10.136], [9.066, 6.73, 6.743], [6.949, 5.334, 11.81], [4.341, 6.862, 7.039], [4.889, 5.607, 6.134], [1.03, 9.113, 13.385], [9.337, 5.275, 6.061], [9.734, 3.699, 9.282], [4.005, 0.312, 10.699], [0.046, 7.358, 7.073], [2.431, 5.049, 10.597], [9.322, 4.809, 10.362], [7.828, 9.237, 7.663], [9.507, 9.435, 22.775], [4.261, 3.907, 15.45], [5.507, 2.592, 13.772], [0.12, 0.685, 22.495], [6.839, 7.684, 23.866], [5.687, 2.434, 24.305], [4.248, 2.433, 22.786], [2.879, 9.426, 24.248], [10.036, 2.664, 16.799], [0.435, 5.935, 24.311], [9.482, 2.81, 14.303], [5.688, 5.938, 24.305], [9.225, 0.639, 18.636], [3.975, 2.549, 20.454], [6.839, 4.185, 23.871], [2.878, 5.929, 24.259], [9.273, 2.384, 20.594], [0.121, 4.183, 22.498], [9.504, 2.435, 22.778], [2.594, 7.72, 20.117], [2.842, 0.683, 22.3], [5.368, 4.183, 22.489], [2.879, 2.425, 24.264], [4.006, 9.367, 20.726], [9.506, 5.935, 22.774], [0.201, 6.072, 16.75], [0.436, 2.432, 24.315], [3.99, 5.912, 20.588], [2.804, 6.087, 16.042], [9.114, 4.225, 18.716], [4.124, 0.369, 18.937], [1.352, 7.591, 16.27], [5.34, 6.088, 19.032], [2.771, 9.34, 16.227], [0.029, 9.471, 18.766], [5.369, 7.681, 22.48], [4.25, 5.931, 22.785], [2.845, 7.671, 22.299], [8.126, 2.438, 24.243], [8.016, 7.667, 20.177], [6.776, 6.037, 20.392], [1.456, 5.99, 20.209], [1.587, 7.68, 23.884], [1.586, 4.18, 23.891], [8.095, 4.185, 22.286], [10.422, 9.166, 16.579], [2.533, 4.231, 20.091], [8.095, 0.689, 22.286], [6.836, 0.685, 23.868], [9.236, 5.946, 20.628], [2.52, 0.681, 20.161], [8.126, 9.435, 24.236], [10.454, 5.82, 18.721], [9.361, 7.671, 18.712], [5.353, 2.158, 19.036], [2.843, 4.172, 22.307], [0.436, 9.432, 24.312], [4.252, 9.431, 22.777], [1.437, 9.416, 20.358], [1.588, 0.681, 23.886], [6.53, 8.015, 18.655], [0.123, 7.685, 22.49], [7.789, 4.18, 20.186], [5.688, 9.435, 24.298], [8.127, 5.938, 24.238], [9.218, 9.433, 20.581], [8.097, 7.682, 22.283], [6.455, 0.318, 18.729], [1.451, 7.851, 18.372], [5.366, 0.685, 22.484], [7.961, 0.632, 20.178], [10.492, 2.408, 18.898], [4.806, 0.594, 15.24], [6.209, 8.217, 16.207], [8.773, 0.527, 15.678], [1.473, 2.456, 20.419], [4.659, 7.63, 14.551], [8.836, 2.232, 15.672], [6.813, 2.296, 20.417], [6.147, 4.136, 18.903], [1.174, 3.569, 15.054], [5.365, 2.3, 15.528], [1.23, 0.723, 18.588], [10.15, 9.764, 13.955], [8.108, 8.539, 15.35], [4.052, 5.144, 16.593], [5.347, 9.414, 19.43], [4.186, 7.938, 18.827], [5.455, 6.1, 16.889], [7.035, 2.599, 15.919], [1.18, 4.081, 18.562], [3.687, 4.769, 18.287], [6.553, 9.392, 20.687], [4.617, 7.348, 12.958], [3.03, 0.144, 15.208], [2.195, 1.492, 15.63], [2.329, 10.105, 13.668]]}, "run_times": ["melt and quench of 2 cells with the learned potential PET-MAD, 64 runs (169 atoms): 3,159 to 12,857 s each on 4 vCPUs (AMD EPYC, Intel Xeon).", "r²SCAN relaxation, 128 runs (169 atoms): 112 to 1,063 s each on 16 vCPUs (AMD EPYC, Intel Xeon).", "HSE06 single point, 4 runs (169 atoms): 953 to 1,256 s each on 16 vCPUs (AMD EPYC, Intel Xeon)."]}